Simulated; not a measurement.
{"formula": "BaGaSn", "space_group": "P6_3/mmc", "property": "core-level shift in X-ray photoemission", "of": {"line": "Ga 2p", "reference": "gallium, in space group 64"}, "method": {"name": "r²SCAN without spin–orbit coupling, with a core electron lifted to the Fermi level on one atom in a supercell of 108 atoms, and the valence electrons relaxed (ΔSCF). Our own script subtracts the reference crystal's result", "program": "VASP 6.6.1", "known_error": "In our tests on 43 lines of metals it missed the measured shifts by 0.3 eV on average, and Pd's and Pt's in intermetallics were about 0.6 too high."}, "notes": ["A positive shift is a higher binding energy than the reference's. The initial-state part is from the level's depth in the ground state, and the screening part is positive where the hole is screened less well than in the reference. Satellites, vibrations and surfaces are left out.", "The level's depth is from the crystal's own cell, and the screening part from two runs of the supercell with the same settings, with the hole and without. There the hole's atom is a species of its own, and the others may have softer PAW files.", "The reference was calculated at its measured structure."], "caution": "The crystal's structure or ground state is in some doubt; see the notes after the results.", "structure": {"cell": {"a": 4.619, "c": 20.735}, "sites": [["Ba", "2a", 0, 0, 0], ["Ba", "2b", 0, 0, 0.25], ["Ga", "4f", "1/3", "2/3", 0.1475], ["Sn", "4f", "1/3", "2/3", 0.6161]], "relaxed_in": "r²SCAN", "starting_structure": "a calculated one from the Alexandria database"}, "values": {"binding_energy_from_the_fermi_level_eV": 1116.31, "binding_energy_shift_eV": -0.09, "initial_state_part_eV": -0.05, "screening_part_eV": -0.03, "counted_from": "the Fermi level", "reference_counted_from": "the Fermi level"}, "ground_state": {"method": "r²SCAN", "program": "our DFT code", "energy_above_hull_meV_per_atom": 0, "magnetic_order": "none"}, "notes_on_the_results": {"notes": ["The remaining notes are on the crystal's structure and ground state.", "Learned potentials relaxed some other structures of this formula and put them higher, and DFT didn't calculate them, so one may still be lower."]}, "run_times": {"this_property": ["VASP, r²SCAN ground state with its core levels, 2 runs: 2.0 min (4 atoms, 2,700 k-points) and 4.9 min (12 atoms, 363 k-points) on 16 vCPUs (AMD EPYC).", "VASP, r²SCAN ΔSCF core-level binding energy from a ground state and a core-hole run, 2 runs: 2.7 min (32 atoms, 36 k-points) and 34 min (108 atoms, 18 k-points) on 16 vCPUs (AMD EPYC).", "Together these used 12 vCPU-hours.", "Its runs, timed or not, include those on its reference."]}}